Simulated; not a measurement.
{"formula": "Mg2Sn2As3P", "space_group": "C2", "property": "point defect", "of": {"defect": "Cr on Sn's site"}, "method": {"name": "r²SCAN+rVV10 supercell at one k-point, searched from several starting structures in PBEsol, corrected for its size, and set against HSE06's band edges", "program": "VASP 6.6.1, with our DFT code for the band edges and the permittivity, and pydefect 0.10.1 for the correction", "known_error": "Twenty-nine levels of Ti to Cu, nearly all in tetrahedral semiconductors, were 0.2 eV from measured ones on average, but both in gaps of over 3.5 eV were 0.8 too high; formation energies were 0.5 eV off for Schottky and Frenkel pairs, nearly all in halides, and a like calculation of neutral oxygen vacancies was 0.8 eV off."}, "notes": ["Charges from +2 to −4 were calculated, in a supercell of 48 atoms whose images lie 11.2 Å apart. There, at one mean-value k-point, away from Γ, VASP relaxed 35 defect structures with PBEsol, and then, with r²SCAN+rVV10, the best at each charge that the defect held. A relaxation stops, often at its first step in the second functional, once it is predicted to gain under 4 meV more in the first or 8 meV in the second, and that gain is counted. One that runs out of steps may have up to 50 meV left. The size correction (after Kumagai and Oba) uses a static permittivity of 11.3 to 12.2 by axis.", "Where Cr has a partly filled d or f shell, its levels are less sure, since r²SCAN misplaces such a shell.", "The remaining notes are on the crystal's structure and ground state.", "The gap in r²SCAN+rVV10 is typically 20 to 30% too narrow, by our tests."], "caution": "Some of these results are doubtful; see the notes after them.", "values": {"host_band_gap_eV": 1.49, "stable_charges": [1, 0, -1], "transition_levels": [{"charges": "+1/0", "above_valence_band_eV": 0.04, "below_conduction_band_eV": 1.45}, {"charges": "0/-1", "above_valence_band_eV": 1.04, "below_conduction_band_eV": 0.44}], "formation_energy_with_fermi_level_at_valence_band_top_eV": {"+2": 2.56, "+1": 1.89, "0": 1.93, "-1": 2.97, "-2": 4.63, "-3": 6.83}, "formation_energy_with_fermi_level_in_mid_gap_eV": 1.93, "growth_for_these_energies": {"favours_the_defect": "most", "chemical_potentials_from_elements_at_0_K_eV": {"Cr": -0.98, "Sn": -0.02}, "in_equilibrium_with": ["solid Sn₄As₃ from the Materials Project", "solid Mg₃P₂ from the Materials Project", "solid MgP₄ from the Materials Project", "solid MgSnAs₂ from the Materials Project", "solid CrP from the Materials Project"]}, "unpaired_electrons": {"+1": 1, "0": 2, "-1": 3}, "capture_of_a_carrier": {"charge_before": -1, "captures": "hole", "zero_phonon_line_eV": 1.04, "relaxation_energy_eV": 0.17, "mean_phonon_energy_meV": 23, "huang_rhys_factor": 7.4, "classical_barrier_to_nonradiative_capture_eV": 1.12, "emission_peak_if_radiative_eV": 0.87, "emission_width_at_300_K_eV": 0.23}}, "structure": {"cell": {"a": 13.186, "b": 6.044, "c": 6.004, "beta": 116.86}, "sites": [["Mg", "4c", 0.121, 0, 0.8629], ["Sn", "4c", 0.1242, 0.5105, 0.3777], ["As", "2a", 0, 0.2578, 0], ["As", "4c", 0.2502, 0.2579, 0.7533], ["P", "2b", 0, 0.7493, 0.5]], "relaxed_in": "r²SCAN+rVV10", "starting_structure": "a calculated one from the Open Quantum Materials Database"}, "ground_state": {"method": "r²SCAN+rVV10", "program": "our DFT code", "energy_above_hull_meV_per_atom": 2, "magnetic_order": "none"}, "notes_on_the_results": {"notes": ["Aligned by the mean electrostatic potential, HSE06's valence-band top lies 0.20 eV below r²SCAN+rVV10's, and its conduction-band bottom 0.11 eV above r²SCAN+rVV10's, whose gap is 1.17 eV with the supercell's settings. These values leave out spin–orbit coupling, which narrows the ground state's gap by 0.05 eV. Unless it is said below, a deep level stays put while those edges move, so its depth changes by that edge's shift.", "At a charge of +1, with one unpaired electron and 70% of the atoms' spin on one Cr, it has 1 P at 2.27 Å and 3 As at 2.36 Å, where Sn had 1 P at 2.53 Å and 3 As at 2.61 Å. At a charge of 0, with two unpaired electrons and 82% of the atoms' spin on one Cr, it has 1 P at 2.30 Å and 3 As at 2.40 Å, where Sn had 1 P at 2.53 Å and 3 As at 2.61 Å. At a charge of −1, with three unpaired electrons and 87% of the atoms' spin on one Cr, it has 1 P at 2.36 Å and 3 As at 2.44 Å, where Sn had 1 P at 2.53 Å and 3 As at 2.61 Å.", "These energies put the crystal 2 meV per atom above its competing phases of other formulas, which is within the functional's error, so it is taken as level with them, which narrows the chemical potentials' range or fixes them.", "At a charge of −1 the defect can capture a hole from the valence-band top, which frees 1.04 eV. The atoms then move, by 3.1 amu^½ Å in mass-weighted distance, and give 0.17 eV to phonons, so the emission peaks at 0.87 eV. Of that relaxation, 0.04 eV is the correction for the cell's size, mostly for the ions' polarisation beyond it. The motion and its forces are only those within the cell. By the forces that set off that motion, the phonons' mean energy is 23 meV, and so the Huang–Rhys factor is 7.4. That makes the band 0.15 eV wide at half its height in the cold, and 0.23 eV at 300 K. The two states' parabolas cross 1.1 eV up, which is the classical barrier to capture without light. Any error in HSE06's gap passes into these energies. Stiff modes rule the phonons' mean energy, so the Huang–Rhys factor is a lower bound. This isn't the light of a transition within Cr's own d or f shells, which wasn't calculated. In our tests in GaN, this method's emission peaks were 0.15 to 0.9 eV too low.", "With the Fermi level at the valence-band top, the formation energy is 10.35 eV at a charge of −4. By these runs that charge is never stable, and in a larger cell the defect may not keep it.", "At a charge of +2, where it isn't stable, the last carriers may be the band's own, which only so small a cell holds near the defect. The size correction reaches 1.6 eV, so the energy at a charge of −3 is less sure. The level (+1/0) lies inside r²SCAN's own valence band, and would leave the gap if it moved with that edge to HSE06's. The level (+1/0) lies so near the valence-band top that the charge +1 may not be stable. Only the nearest neighbours are listed, so longer bonds may be left out."]}, "run_times": {"this_property": ["Our DFT code, r²SCAN single point, 2 runs (8 atoms): 10 s (50 k-points) and 17 s (200 k-points) on 4 vCPUs (AMD EPYC).", "Our DFT code, r²SCAN single point with band energies, 3 runs (8 atoms): from 8 s (50 k-points, bands at 5 k-points) to 20 s (50 k-points, bands at 106 k-points) on 4 vCPUs (AMD EPYC), summing to 47 s.", "Our DFT code, HSE06 single point with band energies (8 atoms, 75 k-points, bands at 3 k-points): 2.0 min on 16 vCPUs (AMD EPYC).", "Our DFT code, r²SCAN DFPT Γ-point phonons, permittivity and Born charges with their ground state (8 atoms, 120 k-points, 8×8×8 k-mesh for the density and further k-points of its own for the field's response): 2.8 min on 16 vCPUs (AMD EPYC).", "pydefect, finite-size charge corrections, 37 runs: 2 to 3 s each on 4 vCPUs (AMD EPYC), summing to 1.7 min.", "Its runs, timed or not, include those on the perfect crystal, and any on an element, but not those behind its hull of competing phases."]}}